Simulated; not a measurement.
{"formula": "Nd5O4(TeO3)2Cl3", "space_group": "C2/m", "property": "relaxed structure and formation energy", "method": {"name": "r²SCAN", "program": "our DFT code", "known_error": "On compounds of trivalent lanthanides with 4f in the core in our tests, it missed measured volumes by 1.5% and five formation enthalpies by 0.1 eV per atom on average. Its competing phases and elements may have used one too. Put on one zero, their energies agreed within 0.13 meV per atom in nine of ten, but about one magnetic run in fifty ended in another state."}, "notes": ["A learned potential took the relaxation's first steps, and DFT finished it. No distortion of lower symmetry was looked for, except any that an order of spins or orbitals brings, so the crystal may be unstable against one.", "The values with spin–orbit coupling rest on a further run, with no atom moved. All the others leave it out. In our tests on six compounds, our DFT code and VASP differed by 0.01 eV per atom on average in the coupling's effect on the formation energy.", "The hull is built from a list of measured and predicted phases of these elements, in the same method. Most of those were relaxed by a learned potential and then loosely by DFT, which in a few left the potential's cell as it was.", "A label such as Nd1 counts that element's sites, in the structure's order.", "The formation energy is relative to double hcp Nd, trigonal Te, Cl₂ molecules and O₂ molecules.", "Our list of phases has no other structure of this formula, so none was compared.", "Nd is calculated as trivalent, with its 4f electrons held in the core, so their moment and levels are left out. Its PAW file is pslibrary's, regenerated with an added f projector that was set by agreement with VASP.", "Holding 4f in the core leaves false steps in formation energy from one lanthanide to the next. In our tests against measurement, and relative to La₂O₃, the sesquioxides in plain r²SCAN are bound too weakly by 0.4 eV for each Pr, 0.25 for Nd and 0.1 for Sm, and too strongly by up to 0.1 for Tb to Er and 0.2 for Tm. Gd's and Lu's, with 4f in the valence, are 0.15 and 0.2 too weak on that scale. The steps are smaller in alloys. The energy above the hull mostly cancels these steps. A frozen 4f shell overstates the lanthanides' contraction. In our r²SCAN tests against measured cells, insulators' volumes were typically 2% too large with Pr or Nd and 1 to 2% too small with Dy to Tm, against 0.5% too large with Y, La or Lu.", "The gap in r²SCAN is usually too narrow, but the 4f levels that are left out, above all Pr's and Tb's, can really lie inside a wide gap, and make the real one narrower still.", "Its values with spin–orbit coupling are our DFT code's without it, plus the changes that VASP finds in r²SCAN, since our DFT code can't add it with our PAW files that hold 4f electrons in the core."], "values": {"formation_energy_eV_per_atom": -2.84, "energy_above_hull_meV_per_atom": 0, "band_gap_eV": 3.84, "gap_is_direct": false, "least_direct_gap_eV": 4.01, "density_g_per_cm3": 5.6, "volume_Å3_per_atom": 18.44, "magnetic_order_without_4f_moments": "none", "formation_energy_with_spin_orbit_eV_per_atom": -2.83, "band_gap_with_spin_orbit_eV": 3.82, "least_direct_gap_with_spin_orbit_eV": 3.98, "dimensions_of_bonding": 3, "is_polar": false, "nearest_neighbours_Å": {"Te–O": 1.83, "Nd–O": 2.27, "Nd–Cl": 2.99}, "neighbours": {"Nd1": "8 O (4 at 2.42 and 4 at 2.58 Å) [NdO₈ cube]", "Nd2": "6 O (2 at 2.32, 2 at 2.39 and 2 at 2.68 Å) and 1 Cl at 2.99 Å [2 more O at 3.36 Å]", "Nd3": "5 O (1 at 2.27, 2 at 2.33 and 2 at 2.46 Å) and 3 Cl (1 at 3.03 and 2 at 3.17 Å)", "Te": "3 O (1 at 1.83 and 2 at 1.90 Å) [TeO₃ trigonal pyramid]", "Cl1": "2 Nd at 3.03 Å (180° apart)", "Cl2": "3 Nd (1 at 2.99 and 2 at 3.17 Å)", "O1": "1 Te at 1.83 Å and 1 Nd at 2.27 Å", "O2": "1 Te at 1.90 Å and 3 Nd (1 at 2.46, 1 at 2.58 and 1 at 2.68 Å)", "O3": "4 Nd at 2.32 to 2.42 Å"}, "shortest_distances_of_other_pairs_Å": {"Nd–Nd": 3.7}, "lowest_mixture_of_other_formulas": [{"formula": "NdOCl", "space_group": "P4/nmm", "share_of_atoms": 0.441, "formation_energy_eV_per_atom": -3.391, "structure_is_from": "the Materials Project"}, {"formula": "Nd2TeO6", "space_group": "P2_12_12_1", "share_of_atoms": 0.318, "formation_energy_eV_per_atom": -2.702, "structure_is_from": "the Materials Project"}, {"formula": "Nd11(Te2O6)2(TeO3)12Cl", "space_group": "P-1", "share_of_atoms": 0.224, "formation_energy_eV_per_atom": -2.144, "structure_is_by_analogy": true}, {"formula": "Te", "share_of_atoms": 0.018}], "energy_above_that_mixture_meV_per_atom": -7}, "structure": {"cell": {"a": 12.762, "b": 5.668, "c": 10.196, "beta": 90.32}, "sites": [["Nd", "2a", 0, 0, 0], ["Nd", "4i", 0.2908, 0, 0.1052], ["Nd", "4i", 0.3985, 0, 0.7684], ["Te", "4i", 0.0854, 0, 0.6733], ["Cl", "2d", 0, 0.5, 0.5], ["Cl", "4i", 0.1624, 0, 0.3491], ["O", "4i", 0.2246, 0, 0.7192], ["O", "8j", 0.052, 0.2415, 0.7957], ["O", "8j", 0.1456, 0.2534, 0.058]], "relaxed_in": "r²SCAN", "before_relaxation": {"source": "a calculated one from the Materials Project", "space_group": "C2/m", "cell": {"a": 12.816, "b": 5.708, "c": 10.244, "beta": 90.35}, "sites": [["Nd", "2a", 0, 0, 0], ["Nd", "4i", 0.2905, 0, 0.1046], ["Nd", "4i", 0.3973, 0, 0.7686], ["Te", "4i", 0.0837, 0, 0.6722], ["Cl", "2d", 0, 0.5, 0.5], ["Cl", "4i", 0.1631, 0, 0.3513], ["O", "4i", 0.2242, 0, 0.7182], ["O", "8j", 0.0506, 0.2426, 0.796], ["O", "8j", 0.146, 0.2534, 0.0579]]}}, "notes_on_the_results": {"notes": ["Through its 8 O, Nd1 shares edges with 10 Nd and 2 Te. Through its 1 Cl and 6 O, Nd2 shares edges with 9 Nd, and corners with 2 Te. Through its 3 Cl and 5 O, Nd3 shares edges with 6 Nd, and corners with 3 Nd and 3 Te. Through its 3 O, Te shares an edge with 1 Nd, and corners with 5 Nd.", "The relaxed crystal is itself among the listed phases, one from the Materials Project, and the Materials Project or the COD lists a sample in its space group.", "No moments survive from a start with parallel spins.", "The band gap is indirect, from a point near k = (0.74, 0, 0.29) to a point near k = (0.06, 0.52, 0.49). The least direct gap lies at the zone-boundary point k = (0.5, 0.5, −0.5). Here k is in the reciprocal axes of the conventional cell.", "In VASP's r²SCAN, the gap with spin–orbit coupling is 3.82 eV, against 3.84 eV without it."]}, "run_times": {"relaxation_and_ground_state": ["The learned potential PET-OMat, first guess at the structure, which DFT may not use (20 atoms): 9 s on 4 vCPUs (AMD EPYC).", "Our DFT code, r²SCAN single point (20 atoms, 30 k-points, spin-polarised): 16 s on 4 vCPUs (AMD EPYC).", "Our DFT code, r²SCAN single point (20 atoms, 108 k-points): 17 s on 16 vCPUs (AMD EPYC).", "Our DFT code, r²SCAN relaxation (20 atoms, 30 k-points, 8 steps): 14 s on 16 vCPUs (AMD EPYC).", "Our DFT code, r²SCAN single point with band energies, 3 runs (20 atoms, 30 k-points): from 10 s (bands at 44 k-points) to 14 s (bands at 64 k-points) on 16 vCPUs (AMD EPYC), summing to 34 s."]}}